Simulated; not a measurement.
{"formula": "PbVF7", "space_group": "P-1", "property": "refractive index and optical absorption", "method": {"name": "r²SCAN+rVV10 by independent particles, moved to HSE06's gap, without excitons, local fields, phonons or spin–orbit coupling", "program": "dft", "known_error": "In our tests on 54 crystals with direct gaps over 1.2 eV, it missed the refractive index measured below the gap by 3% on average, while Abbe numbers were about a quarter too high, and absorption near the edge was often only half the measured."}, "notes": ["Local fields would lower the index and the absorption most for light polarised perpendicular to its chains. If p, d or f levels of Pb form a band edge, spin–orbit coupling mixes them, which can brighten a weak or forbidden transition, though not one that parity forbids.", "The onsets share the error of HSE06's gap. We have no test on such crystals, and in our tests on other compounds of early transition metals HSE06 was usually wider than the measured gap, mostly an edge of absorption, by 0.4 to 1.0 eV.", "In our tests on five halides of Tl or Pb, HSE06's gap with the coupling was 0.4 to 1.0 eV narrower than the measured one.", "Coordinates of k are in the reciprocal axes of the conventional cell.", "The remaining notes are on the crystal's structure and ground state.", "The gap of a halide in r²SCAN+rVV10 is typically 25 to 35% too narrow, by our tests."], "caution": "The crystal's structure or ground state is in some doubt; see the notes after the results.", "values": {"refractive_index_at_long_wavelengths": 1.91, "electronic_permittivity": 3.65, "refractive_index_at_589_nm": 1.99, "refractive_index_at_589_nm_by_polarisation": {"at 34° from a": 1.97, "nearly perpendicular to the ac plane": 1.99, "at 21° from c": 2.01}, "birefringence_at_long_wavelengths": 0.026, "birefringence_at_589_nm": 0.037, "abbe_number": 13, "onset_of_direct_absorption_at_1_per_μm_eV": 3.19, "onset_above_band_gap_eV": 0.06, "onset_of_direct_absorption_at_10_per_μm_eV": 3.31, "direct_absorption_at_589_nm_per_μm": 0, "efficiency_of_an_ideal_solar_cell_0.5_μm_thick_by_direct_absorption_percent": 2.8}, "structure": {"cell": {"a": 4.618, "b": 7.221, "c": 7.334, "alpha": 105.88, "beta": 102.43, "gamma": 90.64}, "sites": [["Pb", "2i", 0.1633, 0.3564, 0.2866], ["V", "2i", 0.3518, 0.1822, 0.7831], ["F", "2i", 0.0661, 0.0576, 0.8388], ["F", "2i", 0.1235, 0.1858, 0.554], ["F", "2i", 0.2078, 0.4066, 0.8938], ["F", "2i", 0.2816, 0.571, 0.5909], ["F", "2i", 0.3606, 0.6864, 0.2689], ["F", "2i", 0.418, 0.7992, 0.9836], ["F", "2i", 0.5135, 0.039, 0.3216]], "relaxed_in": "r²SCAN+rVV10", "starting_structure": "a guess, made by putting other elements into another crystal's structure, and relaxing or resizing it with learned potentials"}, "ground_state": {"method": "r²SCAN+rVV10", "program": "dft", "energy_above_hull_meV_per_atom": 0, "magnetic_order": "none"}, "notes_on_the_results": {"notes": ["Every transition is moved up by 0.94 eV, which makes the least direct gap 3.18 eV, as in HSE06. The band gap in HSE06 is 3.13 eV, and without phonons nothing is absorbed between the two.", "The transition across r²SCAN+rVV10's least direct gap, at a point near k = (0.02, 0.46, −0.29), is weak: its Kane energy 2|p|²/m is 0.04 eV, as a mean over polarisations. No transition at that point up to 3.0 eV higher has a mean Kane energy of 1 eV.", "The polarisations' onsets lie close together: their spread, from where one reaches 1 per μm to where all do, is 0.06 eV.", "Up to 10 eV, the mean ε₂, smoothed by 0.1 eV, has 6 peaks, of which the lowest in energy and the most prominent are 2.1 at 3.4 eV, 6.5 at 5.4 eV, 6.9 at 8.3 eV and 7.0 at 9.8 eV.", "Sunlight (AM1.5G) offers 1.2 mA/cm² above the band gap of 3.13 eV, of which a film 500 nm thick on a mirror, with no reflection at its front, absorbs 1.1. With only the radiative loss of a perfect absorber with that gap, a film's efficiency would be 2.8%.", "The remaining notes are on the crystal's structure and ground state.", "Learned potentials relaxed some other structures of this formula and put them higher, and DFT didn't calculate them, so one may still be lower."]}, "run_times": {"this_property": ["HSE06 single point with band energies (18 atoms, 45 k-points, bands at 10 k-points): 39 s on 16 vCPUs (Intel Xeon).", "r²SCAN+rVV10 single point with independent-particle optics (18 atoms, 72 k-points, 137 bands, k·p interpolation between the k-points): 41 s on 16 vCPUs (Intel Xeon).", "r²SCAN+rVV10 single point with independent-particle optics (18 atoms, 72 k-points, 1 k-point for the optics, 36 empty bands): 22 s on 16 vCPUs (Intel Xeon).", "Together these used 27 vCPU-minutes."]}}